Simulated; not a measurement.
{"formula": "PdAuO2", "space_group": "P6_3/mmc", "property": "optical response and colour of a metal", "method": {"name": "r²SCAN", "program": "dft", "known_error": "In our tests on 21 metals, its reflectance near 633 nm missed the measured one by 4 percentage points in the median, but by 19 to 28 in copper, TiN and AuAl₂, and in an earlier test by 38 in VN."}, "notes": ["The spectrum is that of independent particles, without local fields or spin–orbit coupling. The free electrons' damping isn't calculated, but taken as 0.1 eV. The transitions between bands are smeared by 0.1 eV, and their lifetimes, which would smooth peaks and dips, are left out.", "A reflectance is a flat surface's at normal incidence, and the colour is that of its mirror reflection in daylight. They and ε are means over polarisations. The film is free-standing and has that mean ε, and the sunlight is AM1.5G. The sphere is far smaller than the wavelength, and a value for a range is a mean over photon energy. The dip is the lowest clear local minimum from 390 to 750 nm, and its place is only rough.", "r²SCAN puts the filled d bands of Au too high, so any transitions from them begin too low, in a true metal by some tenths of an eV. These are the figures of the magnetic order that is given, and can change much with that order. The plasma energy and colour can be far off if the moments are false.", "The lowest plasmon is taken as the first energy at which ε₁ rises through zero with an ε₂ under 2, or under 5 if that zero is sharp. The strongest peak of energy loss can lie far higher.", "The remaining notes are on the crystal's structure and ground state.", "Without a U, r²SCAN can turn an insulating oxide or halide with moments into a metal.", "r²SCAN can give a metal moments that are too large, or that the real one lacks, and can choose the wrong order."], "caution": "The crystal's structure or ground state is in some doubt; see the notes after the results.", "structure": {"cell": {"a": 3.221, "c": 12.05}, "sites": [["Pd", "2a", 0, 0, 0], ["Au", "2c", "1/3", "2/3", 0.25], ["O", "4f", "1/3", "2/3", 0.0821]], "relaxed_in": "r²SCAN", "starting_structure": "a calculated one from the Alexandria database"}, "values": {"unscreened_plasma_energy_of_free_electrons_eV": 2.04, "least_unscreened_plasma_energy_over_polarisations_eV": 0.94, "polarisation_of_plasmon_and_onset": "across c", "lowest_plasmon_eV": 7.82, "interband_onset_eV": null, "reflectance_percent": {"450 nm": 39, "550 nm": 35, "633 nm": 28, "650 nm": 27}, "permittivity_at_633_nm": {"ε1": 7.7, "ε2": 5.2}, "dip_in_reflectance": {"wavelength_nm": 700, "reflectance_percent": 24}, "interband_ε2": {"0.5 eV": 18, "0.75 eV": 26, "1 eV": 20, "1.25 eV": 12, "1.5 eV": 7.9, "2 eV": 5.4, "3 eV": 11, "5 eV": 6.2}, "colour_CIELAB": {"L*": 65, "a*": -2, "b*": -5, "C*": 5}, "sunlight_absorbed_by_an_opaque_piece_percent": 61, "daylight_through_a_10_nm_film_percent": 45, "width_of_hyperbolic_range_eV": 0.01, "absorption_of_a_small_sphere_in_water_um2_per_um3": {"400 to 700 nm": 12, "700 to 1350 nm": 10}, "mean_interband_ε2_from_800_to_2500_nm": 18}, "ground_state": {"method": "r²SCAN", "program": "dft", "energy_above_hull_meV_per_atom": 69, "magnetic_order": "antiferromagnetic"}, "notes_on_the_results": {"notes": ["The free electrons' plasma energy is 2.04 eV (2.4 across c and 0.9 along c). The plasmon is given for light polarised across c, where the crystal conducts best. That polarisation's ε₁ first rises through zero at 0.38 eV, but with an ε₂ of 16 that is too damped to count as a plasmon. The lowest zero that is sharp, or has little loss, is the plasmon at 7.82 eV. By axis, the lowest plasmons are: 7.82 eV (a zero at 0.38 eV is too damped) across c and none under 8 eV (a zero at 0.15 eV is too damped) along c.", "Up to 8 eV, the mean ε₂ of the transitions between bands has local peaks of 32 at 0.8 eV and 12 at 2.9 eV. For light polarised across c, the ε₂ of the transitions between bands is already over 1 at 0.3 eV, the lowest energy that is looked at, so no onset is given. A clear window, in which it stays under 1 just above the plasmon, is looked for only where the plasmon lies under 5 eV.", "At 633 nm, by axis, ε is 8.0 + 2.9i across c and 7.2 + 9.7i along c. Depending on the polarisation, it reflects 25% across c and 36% along c, a contrast of 11 points.", "Between 0.5 and 5 eV, a small sphere of it in water absorbs with its most prominent peak at 1.41 eV, where its cross-section for each volume is 13 μm² per μm³ and ε is 0.15 + 7.8i for the polarisation that absorbs most. By 5 eV that cross-section has risen further, to 49. The sphere's plasmon needs ε₁ near −3.5 and a small ε₂.", "From 6.86 eV to 7.82 eV, ε₁ is negative for one polarisation and positive for another, and that is the widest of several such stretches. But to count as hyperbolic it has to be larger in size than ε₂ in both, and no such range is 0.05 eV wide. Within that stretch it comes nearest at 7.32 eV, where ε is −0.63 + 1.7i across c and 0.98 + 2.6i along c.", "The remaining notes are on the crystal's structure and ground state.", "Another structure of this formula, one from the Materials Project in space group C2/m, lies 28 meV per atom below the crystal."]}, "run_times": {"this_property": ["r²SCAN single point with independent-particle optics (8 atoms, 900 k-points, 95 bands, k·p interpolation between the k-points, spin-polarised): 47 s on 16 vCPUs (AMD EPYC)."]}}